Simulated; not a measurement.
{"formula": "C16H24AgKN4O12", "space_group": "I4/m", "property": "lattice thermal conductivity", "of": {"temperature_K": 600}, "method": {"name": "the phonons' Boltzmann equation with three-phonon, four-phonon and isotope scattering, and wave-like tunnelling between branches, on forces from r²SCAN+rVV10", "program": "The DFT code, phono3py 4.13 and FourPhonon 1.3, with our own scripts for the force constants", "known_error": "In our tests near 300 K, some in PBEsol, crystals that were too anharmonic for this method or had imaginary modes came out at 0.3 to 4 times the measured value."}, "notes": ["An element's sites are numbered in the order in which the structure lists them.", "Wavevectors q are in the reciprocal axes of the conventional cell.", "The remaining notes are on the crystal's structure and ground state.", "r²SCAN+rVV10 puts Cu's and Ag's filled d levels too high, so such a compound's gap is typically 0.6 to 1.1 eV too narrow, and can close."], "caution": "Some of these results are doubtful; see the notes after them.", "values": {"conductivity_W_per_m_K": null}, "structure": {"cell": {"a": 11.242, "c": 8.331}, "sites": [["K", "2a", 0, 0, 0], ["Ag", "2b", 0, 0, 0.5], ["C", "16i", 0.0877, 0.2288, 0.3638], ["C", "16i", 0.1335, 0.3506, 0.4085], ["O", "8h", 0.1445, 0.3568, 0], ["O", "16i", 0.0735, 0.1898, 0.2275], ["N", "8h", 0.3337, 0.5641, 0], ["H", "16i", 0.0737, 0.4175, 0.3586], ["H", "16i", 0.1211, 0.3064, 0.0898], ["H", "16i", 0.1362, 0.7213, 0.1446]], "relaxed_in": "r²SCAN+rVV10", "starting_structure": "a measured one from the Crystallography Open Database"}, "ground_state": {"method": "r²SCAN+rVV10", "program": "dft", "energy_above_hull_meV_per_atom": 162, "magnetic_order": "none"}, "notes_on_the_results": {"notes": ["The conductivity isn't settled, since at 600 K the calculated widths of its phonons are on average 64.4% of their frequencies, counting none as over 100%, and we trust this perturbation theory only up to 8%. Without four-phonon scattering, whose calculated rates are unsure once they are so high, the mean width would be 10.6%. The fitted force constants give no imaginary phonon.", "Much of the heat would pass by tunnelling between modes, which this method overestimates in a crystal of weakly bound layers, chains or molecules. The solution itself came to 4.66 W/(m K), as a mean over directions. That and the figures below may be far off, and count as no values. In our tests, crystals that were too anharmonic mostly came out at 0.4 to 0.9 times their measured conductivities, but CuI at 4 times. The force constants were fitted to the forces in 36 randomly displaced supercells, with Born charges found by perturbation theory with r²SCAN.", "By direction, the solution came to 3.99 W/(m K) in the plane of a and b, and 5.98 along c. The lowest isn't settled, since much of it is tunnelling between modes, which this method overestimates across weakly bound layers or chains.", "The heat capacity is 2.94 MJ/(m³ K). In displacements as large as classical thermal motion's, the cubic forces are 19% of the harmonic ones. The strongest bonds set that figure, which says little of a loosely held atom. Over all the modes, most of which carry little heat, the phonons' widths are on average 64.4% of their frequencies, and would be 10.6% without four-phonon scattering. Four-phonon collisions make 56% of the scattering of those that carry the heat.", "Half of the heat is carried by phonons below 37 cm⁻¹, and nine tenths below 234, in a spectrum that reaches 3582 and whose widest gap runs from 1787 to 3059. Half is carried by free paths of over 0.86 nm, in modes that hold 0.30% of the heat capacity. Half is carried by phonons that are faster than 2.7 km/s, and half by those that live longer than 0.60 ps. These medians follow whichever modes still carry the heat, so more scattering can raise them.", "By frequency, in steps of 50 cm⁻¹ from zero, the shares of the heat are 72, 8, 2, 1, 9, 1, 0, 0, 0 and 1%, with 5% above 500. By branch, counted from the lowest at each wavevector, the first 6 carry 24, 27, 18, 3, 2 and 2%, and the other 168 together 23%.", "These are the 8 modes with the largest shares of the heat on this mesh of 90 wavevectors, each with its number of equivalent wavevectors, its frequency, speed and lifetime, and their joint share: branch 2 at q = (1/3, 0, 0), ×4, 24 cm⁻¹, 3.3 km/s, 0.97 ps, 17.0%; branch 3 at q = (0, 0, 1/5), ×2, 37 cm⁻¹, 4.0 km/s, 1.6 ps, 14.9%; branch 1 at q = (1/3, 0, 1/5), ×8, 23 cm⁻¹, 2.8 km/s, 0.62 ps, 12.2%; branch 2 at q = (1/3, 1/3, 1/5), ×8, 38 cm⁻¹, 2.5 km/s, 0.34 ps, 5.2%; branch 1 at q = (1/3, 1/3, 1/5), ×8, 34 cm⁻¹, 2.2 km/s, 0.25 ps, 2.8%; branch 4 at q = (1/3, 0, 0), ×4, 42 cm⁻¹, 3.7 km/s, 0.09 ps, 1.9%; branch 1 at q = (1/3, 1/3, 0), ×4, 13 cm⁻¹, 1.3 km/s, 0.80 ps, 1.8%; branch 3 at q = (1/3, 1/3, 0), ×4, 35 cm⁻¹, 2.8 km/s, 0.14 ps, 1.6%. The modes nearest Γ also stand for the longer waves that the mesh misses, so their shares, and those of the lowest frequencies, depend on the mesh. The four-phonon rates are sampled at random, so the lifetime and share of a mode that is scattered mostly that way can be far off.", "It would be 3% higher without four-phonon scattering, the same with one isotope of each element, and the same by relaxation times. Tunnelling between modes gives 99% of it, or 4.6 W/(m K), which is left out of the shares of the heat above. In grains of 100 nm, whose walls scatter every phonon, it is 4.66 W/(m K), or 100% as much. That includes 4.6 W/(m K) of tunnelling, which was calculated again with the walls' scattering added to the modes' widths. Of the heat in those grains, tunnelling aside, half is carried below 37 cm⁻¹ and nine tenths below 234, and the lowest three branches carry 69%. Tunnelling isn't calculated again for the mean values without four-phonon scattering and with one isotope of each element, but is held at 4.6 W/(m K).", "By the fitted force constants, the lowest optical mode at Γ is 43 cm⁻¹, moving the atoms mostly along c, with 46% of its kinetic energy on C (25% on C2 and 21% on C1), 38% on O (28% on O2) and 10% on N; and the lowest mode of the waves that double the cell, at q = (1/2, 1/2, 0), is 22 cm⁻¹, moving the atoms mostly along c, with 45% of its kinetic energy on C (25% on C2 and 20% on C1) and 39% on O (27% on O2 and 11% on O1). Under 40 cm⁻¹ the fit can be off by tens of cm⁻¹, and can hide a weak instability. A mode can be low because its atoms are heavy, so these shares needn't show which atom is held most loosely.", "At 600 K its phonons are strongly damped. Heat then also shifts their frequencies, which is left out, and can change the value by a third or more. The widths and the four-phonon share may be too high, and the conductivity too low, since the crystal has stiff bonds, with phonons up to 3582 cm⁻¹, and where such bonds swing, as in a molecular ion, this method can overstate four-phonon scattering. Hydrogen's zero-point motion is large, and its effect on the force constants is left out. In our test, r²SCAN gave LiH 1.5 times its measured conductivity, and NaH 3 times a pressed pellet's.", "In its harmonic spectrum, by frozen waves, a mode at Γ or on the zone's boundary is too soft, beside the calculation's noise, to be sure of its frequency or that it's real.", "The remaining notes are on the crystal's structure and ground state.", "Its volume ends 6% smaller than in the measured structure from which it began. The calculation leaves out thermal and zero-point expansion."]}, "run_times": {"this_property": ["Drawing of randomly displaced supercells: 7 s on 4 vCPUs (AMD EPYC).", "r²SCAN+rVV10 single point, 40 runs: from 12 s (232 atoms, 2 k-points) to 39 s (232 atoms, 2×2×2 k-mesh) on 16 vCPUs (AMD EPYC), summing to 15 min.", "r²SCAN DFPT permittivity and Born charges with their ground state (58 atoms, 32 k-points, further k-points of its own for the field's response): 23 s on 16 vCPUs (AMD EPYC).", "phono3py and FourPhonon, phonon Boltzmann transport with three-phonon scattering and randomly sampled four-phonon processes, after a fit of force constants to given forces (58 atoms, 90 three-phonon q-points): 12 min on 16 vCPUs (Intel Xeon).", "Together these used 7.1 vCPU-hours."]}}